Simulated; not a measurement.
{"formula": "AgNO3", "space_group": "R3c", "property": "Seebeck coefficient against doping and temperature", "of": {"carriers": "holes"}, "method": {"name": "Boltzmann equation at a constant relaxation time, on r²SCAN's bands with spin–orbit coupling", "program": "The DFT code and BoltzTraP2 26.3.1"}, "notes": ["BoltzTraP2 interpolated the bands from 113 k-points that symmetry leaves distinct, and misses further points near the edges by about 1 meV.", "Each mass is that of one parabolic band with as many holes and the same conductivity or Seebeck coefficient.", "The values without an axis are for grains of all orientations side by side.", "While one sign of carrier conducts, the coefficient depends on how the relaxation time changes with energy, and not on its length. The second set of values has scattering in proportion to the density of states, which in doped crystals missed measurements by more, nearly always falling short, and sometimes had the wrong sign.", "Doping only moves the Fermi level in the static crystal's bands, which is crude at 10²¹ per cm³. Phonon drag and polarons are left out, and whether the crystal can be so doped or so heated isn't calculated.", "The remaining notes are on the crystal's structure and ground state.", "r²SCAN puts Cu's and Ag's filled d levels too high, so such a compound's gap is typically 0.8 to 1.5 eV too narrow, and can close."], "caution": "Some of these results are doubtful; see the notes after them.", "values": {"net_doping_per_cm3": [1e+18, 1e+19, 1e+20, 1e+21], "seebeck_coefficient_microvolt_per_K": {"300 K": [790, 592, 394, 199], "600 K": [850, 651, 453, 255], "900 K": [877, 679, 480, 282]}, "seebeck_coefficient_with_scattering_by_density_of_states_microvolt_per_K": {"300 K": [757, 559, 361, 165], "600 K": [818, 620, 422, 224], "900 K": [856, 657, 459, 261]}, "seebeck_coefficient_by_axis_microvolt_per_K": {"a": {"300 K": [790, 592, 393, 198], "600 K": [847, 649, 450, 252], "900 K": [874, 676, 477, 278]}, "c": {"300 K": [806, 607, 410, 220], "600 K": [894, 695, 497, 301], "900 K": [924, 725, 527, 328]}}, "conductivity_over_relaxation_time_1e18_per_ohm_m_s": {"300 K": [0.0058, 0.058, 0.58, 5.6], "600 K": [0.0045, 0.045, 0.45, 4.3], "900 K": [0.0035, 0.035, 0.34, 3.3]}, "conductivity_over_relaxation_time_by_axis_1e18_per_ohm_m_s": {"a": {"300 K": [0.0084, 0.084, 0.84, 8.1], "600 K": [0.0064, 0.064, 0.64, 6.1], "900 K": [0.0049, 0.049, 0.48, 4.7]}, "c": {"300 K": [0.00069, 0.0069, 0.069, 0.68], "600 K": [0.00069, 0.0069, 0.069, 0.69], "900 K": [0.00066, 0.0066, 0.066, 0.66]}}, "fermi_level_below_the_valence_band_top_eV": {"300 K": [-0.18, -0.12, -0.06, 0.01], "600 K": [-0.41, -0.29, -0.17, -0.05], "900 K": [-0.66, -0.48, -0.31, -0.12]}, "conductivity_mass_in_electron_masses": {"300 K": [4.8, 4.8, 4.9, 5.0], "600 K": [6.3, 6.3, 6.3, 6.5], "900 K": [8.2, 8.2, 8.2, 8.5]}, "seebeck_mass_in_electron_masses": {"300 K": [10, 10, 9.9, 9.5], "600 K": [7.9, 7.9, 7.9, 7.6], "900 K": [6.5, 6.5, 6.5, 6.3]}, "highest_power_factor_over_relaxation_time_1e10_W_per_m_K2_s": {"300 K": 22, "600 K": 28, "900 K": 26}, "doping_at_that_power_factor_per_cm3": {"300 K": 1e+21, "600 K": 1e+21, "900 K": 1e+21}, "seebeck_coefficient_at_that_power_factor_microvolt_per_K": {"300 K": 199, "600 K": 255, "900 K": 282}, "gap_of_these_bands_eV": 2.16}, "structure": {"cell": {"a": 5.155, "c": 16.388}, "sites": [["Ag", "6a", 0, 0, 0], ["N", "6a", 0, 0, 0.2246], ["O", "18b", 0.1263, 0.3981, 0.3907]], "relaxed_in": "r²SCAN", "starting_structure": "a calculated one from the Materials Project"}, "ground_state": {"method": "r²SCAN", "program": "dft", "energy_above_hull_meV_per_atom": 0, "magnetic_order": "none"}, "notes_on_the_results": {"notes": ["The bands have a gap of 2.16 eV, against a gap of 2.22 eV without spin–orbit coupling.", "Within 0.3 eV of their top, the valence bands have maxima at a point near k = (0.29, 0.27, 0.01) (2 valleys, with one spin), at a point near k = (0.35, 0.31, 0.5) (2 valleys, with one spin, 0.01 eV lower), at a point near k = (0.35, 0.33, 0.12) (2 valleys, with one spin, 0.09 eV lower), at a point near k = (0.33, 0.33, 0.5) (2 valleys, with one spin, 0.09 eV lower) and further off at other points. Here k is in the reciprocal axes of the conventional cell. Valleys with a barrier of under 15 meV between them count as one. Where the coupling parts the spins, a valley that is named for a point may lie beside it.", "The highest power factor is sought among the dopings of 10¹⁷ to 10²¹ per cm³ that give the coefficient the carriers' own sign, and leave the Fermi level within 0.5 eV of the gap. At 300, 600 and 900 K it is still rising at one of those limits."], "on_the_method": {"known_error": "In our only tests with gaps over 1 eV in r²SCAN, on three oxides and TiCoSb, whose gaps reach 2.2 eV, it fell short of all 14 measured coefficients, typically by a third."}}, "run_times": {"this_property": ["r²SCAN+SOC single point with band energies, 2 runs (10 atoms, 108 k-points): 11 s (bands at 40 k-points) and 28 s (bands at 113 k-points) on 16 vCPUs (AMD EPYC).", "BoltzTraP2, band interpolation and Boltzmann transport (10 atoms, 16 bands, 113 irreducible k-points): 9 s on 4 vCPUs (Intel Xeon).", "BoltzTraP2, band interpolation and search for valleys (10 atoms, 16 bands, 113 irreducible k-points): 3 s on 4 vCPUs (Intel Xeon).", "Together these used 11 vCPU-minutes."]}}